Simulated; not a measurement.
{"formula": "PdIn4Ga", "space_group": "I4_1/amd", "property": "relaxed structure and formation energy", "method": {"name": "r²SCAN", "program": "dft", "known_error": "On alloys and other crystals with few anions or none in our tests, it missed measured formation enthalpies by 0.05 eV per atom and volumes by 1.5% on average. Its competing phases and elements may have used any of our builds. Put on one zero, their energies agreed within 0.13 meV per atom in nine of ten, but about one magnetic run in fifty ended in another state."}, "notes": ["A learned potential took the relaxation's first steps, and DFT finished it. No distortion of lower symmetry was looked for, except any that an order of spins or orbitals brings, so the crystal may be unstable against one.", "The hull is built from a list of measured and predicted phases of these elements, in the same method. Most of those were relaxed by a learned potential and then loosely by DFT, which in a few left the potential's cell as it was.", "In our tests the cohesive energies of 22 transition metals missed by 0.4 eV per atom on average, and a compound carries its elements' errors in proportion.", "The states at the Fermi level are averaged over about 0.1 eV.", "The formation energy is relative to fcc Pd (ferromagnetic in r²SCAN, unlike the real metal; the moments lower that metal by about 10 meV per Pd atom), tetragonal In and α-Ga.", "Our list of phases has no other structure of this formula, so none was compared."], "values": {"formation_energy_eV_per_atom": -0.262, "energy_above_hull_meV_per_atom": 0, "cohesive_energy_eV_per_atom": 3.02, "band_gap_eV": 0.0, "states_at_fermi_level_per_eV_per_atom": 0.35, "unenhanced_sommerfeld_coefficient_mJ_per_K2_per_mol_of_atoms": 0.82, "density_g_per_cm3": 7.61, "volume_Å3_per_atom": 23.11, "magnetic_order": "none", "dimensions_of_bonding": 3, "is_polar": false, "nearest_neighbours_Å": {"Pd–In": 2.79, "In–Ga": 2.86}, "neighbours": {"Pd": "8 In at 2.79 Å [cube]", "In": "2 Pd at 2.79 Å, 2 Ga at 2.86 Å and 6 In at 3.13 to 3.40 Å", "Ga": "8 In at 2.86 Å [cube]"}, "lowest_mixture_of_other_formulas": [{"formula": "Pd3In8Ga", "space_group": "Pm-3m", "share_of_atoms": 0.667, "formation_energy_eV_per_atom": -0.384, "structure_is_by_analogy": true}, {"formula": "In", "share_of_atoms": 0.222}, {"formula": "Ga", "share_of_atoms": 0.111}], "energy_above_that_mixture_meV_per_atom": -6}, "structure": {"origin_choice": 2, "cell": {"a": 6.539, "c": 12.973}, "sites": [["Pd", "4a", 0, 0.75, 0.125], ["In", "16f", 0.2397, 0, 0], ["Ga", "4b", 0, 0.25, 0.375]], "relaxed_in": "r²SCAN", "before_relaxation": {"source": "a guess, made by putting other elements into another crystal's structure, and relaxing or resizing it with learned potentials", "space_group": "I4_1/amd", "origin_choice": 2, "cell": {"a": 6.535, "c": 12.958}, "sites": [["Pd", "4a", 0, 0.75, 0.125], ["In", "16f", 0.2384, 0, 0], ["Ga", "4b", 0, 0.25, 0.375]]}}, "notes_on_the_results": {"notes": ["The relaxed crystal is itself among the listed phases, one built by analogy with a form of PdGaAl₄.", "No moments survive from a start with parallel spins."]}, "run_times": {"relaxation_and_ground_state": ["The learned potential PET-MAD, first guess at the structure, which DFT may not use (12 atoms): 8 s on 4 vCPUs (AMD EPYC).", "r²SCAN single point, 4 runs (12 atoms): from 9 s (147 k-points, light settings) to 21 s (392 k-points) on 4 vCPUs (AMD EPYC), summing to 59 s.", "r²SCAN relaxation (12 atoms, 147 k-points, 4 steps): 8 s on 16 vCPUs (AMD EPYC).", "r²SCAN single point with band energies (12 atoms, 200 k-points, bands at 90 k-points): 12 s on 16 vCPUs (AMD EPYC).", "Together these used 9.8 vCPU-minutes."]}}